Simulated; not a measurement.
{"formula": "Ba2ZnIn4Al3", "space_group": "P-4m2", "property": "Bader charges", "method": {"name": "r²SCAN, with Bader's analysis of the density", "program": "our DFT code", "known_error": "In our tests on over 100 crystals, our DFT code's and VASP's mean charges of an element differed by 0.01 e in the median, and by about 0.3 e at most, in perchlorates, where our DFT code's match a calculation with all the electrons."}, "notes": ["Sites are numbered by element in the order of the structure's list, and are given only where an element's atoms differ by 0.05 e or more.", "A Bader charge is not an oxidation state: in a salt it's usually smaller, and in an alloy it also counts how the atoms share the space.", "Our own script averages the atoms' charges, and gives any maximum of the density on a bond between two like atoms of a non-metal or metalloid to those atoms.", "Electrons between the atoms, as in an electride, count as an atom's unless the density has a maximum there."], "values": {"mean_charges_e": {"Ba": 1.21, "Zn": -0.21, "In": -0.78, "Al": 0.3}, "charges_of_unlike_sites_e": {"In1": -0.64, "In2": -0.63, "In3": -0.92, "Al1": 0.43, "Al2": 0.23}, "mean_basin_volumes_Å3": {"Ba": 28.2, "Zn": 21.4, "In": 31.1, "Al": 20.5}}, "structure": {"cell": {"a": 4.753, "c": 11.666}, "sites": [["Ba", "2g", 0, 0.5, 0.245], ["Zn", "1a", 0, 0, 0], ["In", "1c", 0.5, 0.5, 0.5], ["In", "1d", 0, 0, 0.5], ["In", "2g", 0, 0.5, 0.8723], ["Al", "1b", 0.5, 0.5, 0], ["Al", "2g", 0, 0.5, 0.6361]], "relaxed_in": "r²SCAN", "starting_structure": "a calculated one from the Alexandria database"}, "ground_state": {"method": "r²SCAN", "program": "our DFT code", "energy_above_hull_meV_per_atom": 24, "magnetic_order": "none"}, "run_times": {"this_property": ["Our DFT code, r²SCAN single point with Bader charges (10 atoms, 384 k-points): 38 s on 4 vCPUs (AMD EPYC)."]}}